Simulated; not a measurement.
{"formula": "Sr2AlNbO6", "space_group": "Fm-3m", "property": "the electronic and static permittivities, Born charges and optical vibrations at Γ", "method": {"name": "the dielectric response, starting from the crystal as relaxed in RPBE", "program": "our DFT code", "run_in": "RPBE", "as_run": ["Our DFT code calculated the response to a field and the vibrations at Γ by perturbation theory in RPBE, for the relaxed crystal. The k-mesh may be coarse for the vibrations. It wasn't refined further, since a small error in their forces would change the static permittivity by under 4%."], "by_quantity": ["birefringence: RPBE, of the electrons alone, at long wavelengths; in size", "refractive index: RPBE, of the electrons alone, at long wavelengths"], "in_general": "Perturbation theory gives the electronic permittivity and, except in most magnets, the Born charges. Where it can't take the ground state's functional, another stands in. Harmonic vibrations give the ions' part. Against measurements, r²SCAN's electronic permittivity was typically 5% off (HSE06's 2%), at worst 31% high or 66% low, and the top frequency 3%. Across 120 crystals, r²SCAN's static permittivity was typically 4% off below 20, and 21% above. Our DFT code gives the electrons' response and force constants. A repeat uses VASP. Our own scripts take slopes where runs give only forces or Berry phases, impose symmetry and sum rules, find the modes, and apply Gonze and Lee's formulas."}, "notes": ["Our DFT code calculated the response to a field and the vibrations at Γ by perturbation theory in RPBE, for the relaxed crystal. The k-mesh may be coarse for the vibrations. It wasn't refined further, since a small error in their forces would change the static permittivity by under 4%."], "structure": {"cell": {"a": 7.918}, "sites": [["Sr", "8c", 0.25, 0.25, 0.25], ["Al", "4a", 0, 0, 0], ["Nb", "4b", 0.5, 0.5, 0.5], ["O", "24e", 0.2465, 0, 0]], "relaxed_in": "RPBE", "starting_structure": "a calculated one from the Materials Cloud three-dimensional crystals database, as copied in the data set Massive Atomic Diversity"}, "values": {"electronic_permittivity": 4.56, "static_permittivity": 35.1, "refractive_index": 2.136, "birefringence": 0, "lowest_optical_vibration_at_Γ_in_cm⁻¹": 21, "highest_vibration_at_Γ_without_the_longitudinal_shift_in_cm⁻¹": 787, "highest_vibration_at_Γ_with_the_longitudinal_shift_in_cm⁻¹": 787}, "notes_on_the_results": {"notes": ["Electronic permittivity ε∞, with the ions held: 4.56. Well below the gap and above the vibrations, the mean gives a refractive index of 2.136.", "Born charges in e, as means over directions: Sr +2.59, Al +4.21, Nb +6.20, O −2.60 (principal values −3.97, −1.91 and −1.91).", "Static permittivity, with the ions free and the cell held: 35.1. Of the 30.5 that the ions add to the mean, 16.2 comes from the vibration at 126 cm⁻¹ (kinetic energy 53% Sr, 32% O and 12% Nb) and 12.8 from that at 278 cm⁻¹ (44% O, 41% Nb and 13% Al). The polar vibrations' mean frequency, weighted by what each adds and taken over inverse squares, is 160 cm⁻¹.", "Optical vibrations at Γ, without the longitudinal shift, in cm⁻¹: 21 (×3), 124 (×3), 126* (×3), 266 (×3), 278* (×3), 397* (×3), 436 (×3), 489 (×2), 582* (×3), 787. Those marked * are infrared-active. The lowest one's kinetic energy is 100% O, and the highest one's 100% O. With the field that a long polar wave brings, the polar vibrations reach 721 cm⁻¹ at most, so the highest frequency is still the 787 of one that isn't polar."]}, "run_times": {"this_calculation": ["Our DFT code, RPBE DFPT Γ-point phonons, permittivity and Born charges with their ground state (10 atoms, 4×4×4 k-mesh, further k-points of its own for the field's response): 12 s on 4 vCPUs (AMD EPYC)."]}}